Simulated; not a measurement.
{"film": "amorphous In–W–Zn oxide (In:W:Zn = 3:1:2)", "defect": "one added H", "series": "Added H atoms in amorphous In–W–Zn oxide (In:W:Zn = 3:1:2), from site to site", "method": "Plane-wave PAW DFT in our DFT code, at the one k-point (¼, ¼, ¼) and at the film's own fixed lattice. r²SCAN found the structures, with the middle of a smooth cutoff at 330 eV in the searches and then at 540 eV. HSE06, DD-PBE0 and HISS are single points at those structures, at 510 eV. DD-PBE0 has 1/ε∞ = 0.254 of exact exchange, by the film's calculated ε∞, and HISS is a double range-separated hybrid. An even number of electrons was relaxed without spin, and then tested for a lower magnetic state in r²SCAN, but in the hybrids' single points only at saddles with a narrow gap, and where W has about a fifth or more of r²SCAN's highest filled level. \"HSE06, relaxed\" is no single point, but has each structure converged again in HSE06. At each charge DFT relaxed starting structures about the site, and for a full shell that stayed there a learned potential proposed more. The lowest form at the site was taken, which needn't be the lowest in the cell. Where hops were searched, it then settled, step by step, into any lower minimum that it reaches with its electrons kept, either over less than 0.2 eV or, if that minimum is no hop away, by a way no higher than its lowest hop. Values are for the settled form unless they say otherwise. No search was made for single electrons on one or two W ions, which r²SCAN may not hold. H was searched throughout one sphere, of radius 3.5 Å about an O, so its forms lie at different places. At +1 it's a hydroxyl. At −1 it was searched as H⁻ on metal, and separately as a hydroxyl beside two electrons that metals trap within 4.2 Å of the H, and a level takes the lower of those in each method unless it says otherwise. That second search mostly began by drawing two metals together as the O between them made way, or by making room for a lone pair on any Sn, Sb or Ge. It had no learned potential, hops or settling, so how fast its form arises is unknown, and charge 0 wasn't started from it. A formation energy has the Fermi level at the conduction edge, counts O from ½O₂ and H from ½H₂ at rest, and has Kumagai and Oba's correction for a charge's images. A level (q/q′) is the Fermi level at which those charges tie. Levels are counted from the same method's conduction edge in the perfect cell, with its atoms at rest, so a negative one is in the gap and a positive one in the band. That edge is at Γ, from a 2×2×2 mesh. Electrons that spread over more than a quarter of the atoms are the band's, and give no value. Atoms' shares and charges, lengths and harmonic wavenumbers are r²SCAN's. A free energy adds the ideal gas and three modes for each atom that comes or goes, and no other change in the film's vibrations or edges. To see whether the glass itself had relaxed, each full shell's form was undone, with any missing O put back in the best of up to 25 holes. A form one hop away wasn't, and may include such a gain. It's the end of one of the lowest few hops, and others may end lower. A metal counts as bonded to O and to H within 2.65 and 2.45 Å for In, 2.55 and 2.25 Å for W and 2.5 and 2.25 Å for Zn. A bond to O is broken or made if it passes that by 0.15 Å on both sides. Coordinates are in Å from the O, the vacant site, the H or the middle of two H.", "film's_making": "The film is modelled by 6 cubic and periodic cells of 155 atoms, with no surface and no hydrogen of their own. They're fully oxidised (In at +3, W at +6, Zn at +2), so no cation dopes them, and they have no carriers. A learned potential cooled each from a melt, at 30 K/ps from 1,900 to 700 K, at no pressure. Its cations began mixed at random, and cells so small can't show whether they would separate. r²SCAN relaxed the cells to zero pressure, though a cube keeps a shear stress, mostly of 1 to 2 GPa, and aged them: it put a vacancy (neutral, and +2) or a proton at each O, or a hydride beside each metal atom, relaxed, undid that and relaxed again, and kept forms that were over 0.04 eV lower with no O–O or metal–metal bond. A wider search can still find lower ones. A sputtered or ALD film isn't made so, and its structure may differ.", "known_errors": "A random sample of defects was repeated, across some tens of amorphous oxides of In or Sn with various other cations. At the same structures, 34 r²SCAN levels differed in VASP by 0.03 eV, and 70 formation energies by 0.05 (root mean squares; 2 and 4% of the gap). From each method's conduction edge, 136 levels lay on average 0.53 eV higher in r²SCAN than in the RPA with G₀W₀'s edge, and 0.38 higher in HSE06 (20 and 14% of G₀W₀'s gap). DD-PBE0's and HISS's differed from the RPA's by 2 and 4% of it (root mean squares), though their gaps are 19 and 23% wider. None of those was a one-electron level, or that of a hydroxyl's own search. At 16 sites in ten oxides with other cations than In, Ga and Zn, about 50% more starts were added to r²SCAN's search for a hydroxyl at −1. Fourteen kept their energy within 0.05 eV. One came out 0.09 eV higher, and one 0.74 lower, which lowers its level by about a third of r²SCAN's gap. The following tests are of the same methods in amorphous In–Ga–Zn oxides. At 34 sites r²SCAN's search was repeated with twice the effort and another seed. Of their 60 forms, 49 kept their energy within 0.05 eV. Seven came out lower, by up to 0.4 eV (about 30% of r²SCAN's gap), and four higher, by up to 0.75. Forms in five compositions were relaxed again in cells eight times as large, in r²SCAN at the lower cutoff and with no new search. Some bare vacancies then gave their electrons to the band, and fell by 0.4 to 1.5 eV (30% of r²SCAN's gap or more), so the small cell can hold forms that a film wouldn't. They were all three neutral ones whose filled level lay within 0.3 eV of the conduction edge, three of 13 from there to 0.7, and seven of nine at +1 within 0.6, but none of 13 deeper forms. With electrons kept at the defect, 39 levels moved by 0.05 eV (root mean square; 4% of that gap), and 81 formation energies by 0.06, but 20 others, in which more than five atoms move over 0.5 Å, by 0.18 (15%). Those tests were made before the hydroxyl was searched at −1. With about twice the starts its energy stayed within 0.05 eV at 17 of 24 sites, fell at six, by up to 0.3 eV (about 25% of r²SCAN's gap), and rose at one, by 0.4. A site then also starts from the whole cell's other minima, which lowered about one in eight, by a median of 0.3 eV and up to 1.2. Others may be missed by as much. In cells eight times as large, 20 forms with two electrons trapped beside one H were relaxed again too. Five of the nine whose filled level lay over r²SCAN's conduction edge or within 0.3 eV of it gave them to the band, but none of 11 deeper ones. With their electrons kept, their levels moved by 0.05 eV (root mean square; 3% of r²SCAN's gap). With the hydroxyl, 13 r²SCAN levels differed in VASP by 0.02 eV (2% of the gap), and 11 lay on average 0.57 eV over the RPA's, HSE06's 0.36 over, DD-PBE0's 0.04 under and HISS's 0.06 over (19, 12, 1 and 2% of G₀W₀'s gap). The correction for images puts its whole charge at the H, which by a model of two point charges lowers its level by about 0.02 eV.", "lab_check": "Nothing that this method gives for defects in this film has been checked against measurements. Against six measured amorphous oxides with Sn or Mg, HSE06's gaps were on average 31% too narrow, and HISS's and DD-PBE0's 12 and 15% off (root mean squares). What follows is of the same method in oxides of In, Ga and Zn alone. We found no measured thermodynamic level or formation energy of this defect in an amorphous film, so those and their trends with composition are unchecked. r²SCAN and HSE06 make H a shallow donor in crystalline ZnO, In₂O₃ and β-Ga₂O₃, as H or muonium is observed to be, while DD-PBE0 and HISS put its (+1/−1) level 0.3 eV under β-Ga₂O₃'s conduction edge. In dense amorphous InGaZnO₄ each method makes the lowest H⁺ stabler than the lowest H⁻ up to the conduction edge, in all eight cells, and in HSE06 no neutral atom was stable at any of 58 sites, as measured carriers and muons imply. A hydroxyl beside two trapped electrons, which was searched after that check, is stabler than the cell's lowest H⁺ at the edge in one of them in DD-PBE0 and HISS, and in none in r²SCAN or HSE06. With no bar set, H⁻'s filled level there (at the 50 or so sites where it stood out from the valence band) was on average 27% shallower in HSE06 than a measured state that grows with H but may be OH's, and 3 to 6% deeper in HISS and DD-PBE0. Five of hydrogen's harmonic wavenumbers in crystalline ZnO and In₂O₃ were 5.3% from measured ones in r²SCAN (root mean square, with the stretches' anharmonicity taken out), which just misses our bar of 5%. HSE06's gap of amorphous InGaZnO₄ is 21% under measured ones, and DD-PBE0's and HISS's are 8 to 9% over.", "cell": {"atoms": "In30 W10 Zn20 O95", "side_Å": 12.64, "film's_density_g/cm³": 6.67}, "site": "cell 2, site 113, an O that was chosen at random, apart from its cell's others", "cell's_gap_eV": {"r²SCAN": 1.74}, "calculated_static_permittivity_in_the_correction": 18.7, "charges": [{"charge": "+1", "starting_structures": "52, of which 5 went to another place or bonding", "hydrogen_is": "a hydroxyl", "hydrogen": [{"nearest_O_Å": 0.995, "next_O_Å": 1.62, "between_those_O_Å": 2.6, "nearest_O's_metals": "Zn at 2.01 Å (4 O), Zn at 2.09 Å (5 O), In at 2.22 Å (7 O)", "Bader_charge_e": 0.62}], "from_the_chosen_site_Å": 1.43, "film's_change": {"furthest_move": "O by 3.24 Å", "move_over_0.5_Å": "10 O, 3 Zn, 1 In and 1 W", "bonds_broken": "7 In–O and 6 Zn–O", "bonds_made": "5 In–O, 1 W–O and 3 Zn–O"}, "atoms_within_3.5_Å_xyz": "H 0.00 0.00 0.00; O 0.17 -0.83 0.52; O -0.40 1.46 -0.57; O -1.13 -1.08 -1.93; Zn 0.68 2.25 0.85; In -2.30 0.54 -0.97; Zn 0.51 -0.53 2.47; Zn 1.96 -1.71 -0.11; In -1.15 -2.50 -0.14; O -2.65 -1.07 0.44; O 0.44 1.52 2.71; Zn 0.52 -1.02 -2.97; O 2.26 -1.28 1.94; O 2.22 -1.03 -2.13; O 2.67 1.77 0.72; In -0.13 2.30 -2.48; O 0.82 -3.31 -0.46", "H's_wavenumbers_cm⁻¹": [3063, 1120, 1015], "formation_energy_eV": {"r²SCAN": -0.63}, "of_which_the_images'_correction_in_r²SCAN_eV": 0.07}, {"charge": "0", "searched_without": "any start from the hydroxyl beside trapped electrons, which with one electron may be a form too, and the lowest", "starting_structures": "2, of which 1 trapped their charge elsewhere in the film and 1 gave electrons to the conduction band", "no_form": "r²SCAN found none here, and the hybrids weren't tried."}, {"charge": "−1", "searched_as": "H⁻ on metal", "starting_structures": "45, of which 8 went to another place or bonding and 2 gave electrons to the conduction band", "hydrogen_is": "H on metal", "hydrogen": [{"nearest_O_Å": 2.632, "its_metals": "Zn at 1.70 Å (3 O), In at 1.77 Å (4 O)", "Bader_charge_e": -0.38}], "from_the_chosen_site_Å": 3.15, "film's_change": {"furthest_move": "O by 1.64 Å", "move_over_0.5_Å": "3 O and 1 In", "bonds_broken": "2 In–O and 2 Zn–O", "bonds_made": "1 W–O"}, "atoms_within_3.5_Å_xyz": "H 0.00 0.00 0.00; Zn 0.24 1.03 -1.34; In -0.94 0.10 1.50; O 1.89 0.14 -1.83; O 1.60 -2.04 0.65; O -2.86 0.27 0.42; O 1.61 1.92 1.49; O -1.29 0.98 -2.52; O 0.18 2.97 -0.91; Zn 2.66 -1.43 -0.87; O 0.56 0.05 3.09; O -0.98 2.11 2.23; O -2.11 -1.53 2.05; O -1.31 -2.41 -1.87", "H's_wavenumbers_cm⁻¹": [1794, 847, 474], "formation_energy_eV": {"r²SCAN": -0.01}, "of_which_the_images'_correction_in_r²SCAN_eV": 0.07, "to_add_for_a_free_energy_eV": {"for its H, against 0.05 bar of H₂": {"100 °C": 0.31}}}, {"charge": "−1", "searched_as": "a hydroxyl beside two trapped electrons", "starting_structures": "104, of which 26 went to another place or bonding, 22 gave electrons to the conduction band and 14 trapped their charge elsewhere in the film", "hydrogen_is": "a hydroxyl", "hydrogen": [{"nearest_O_Å": 0.993, "next_O_Å": 1.74, "between_those_O_Å": 2.72, "nearest_O's_metals": "Zn at 2.06 Å (3 O), In at 2.18 Å (6 O), In at 2.34 Å (6 O)", "Bader_charge_e": 0.61}], "trapped_electrons": {"of_the_highest_filled_level": "In with 4 O has 25% (and gains 0.82 e), Zn with 3 O has 16% (and gains 0.30 e)", "closest_of_those_metals": "In–Zn at 2.55 Å, against 3.59 in the perfect film"}, "from_the_chosen_site_Å": 0.8, "film's_change": {"furthest_move": "O by 1.93 Å", "move_over_0.5_Å": "8 O, 3 Zn and 1 In", "bonds_broken": "4 In–O and 5 Zn–O", "bonds_made": "2 In–O, 1 W–O and 3 Zn–O"}, "atoms_within_3.5_Å_xyz": "H 0.00 0.00 0.00; O -0.34 -0.71 0.61; O 0.29 1.25 -1.18; Zn 1.10 -0.75 2.08; Zn 1.17 2.16 0.26; In -1.70 0.79 -1.71; In -0.71 -2.47 -0.62; O 0.97 1.34 2.09; O -1.26 -1.20 -2.26; In -2.50 -0.47 1.48; O -3.03 1.14 -0.18; O 2.63 -1.54 1.23; O -2.62 -2.12 0.16; Zn 2.71 -1.97 -0.84", "H's_wavenumbers_cm⁻¹": [3147, 1096, 939], "trapped_electrons'_Kohn–Sham_level_eV": {"r²SCAN": -1.2}, "formation_energy_eV": {"r²SCAN": -0.66}, "of_which_the_images'_correction_in_r²SCAN_eV": 0.04, "relaxed_at_+1,_in_r²SCAN_at_the_lower_cutoff": {"over_the_form_given_at_+1_eV": 1.01, "film's_furthest_atom_from_its_first_place_Å": 1.82}}], "level_(+1/−1)_from_the_conduction_edge_eV": {"r²SCAN": -0.02}, "that_level_with_each_form_at_−1_eV": {"searched as H⁻ on metal": {"r²SCAN": 0.31}, "searched as a hydroxyl beside two trapped electrons": {"r²SCAN": -0.02}}, "notes": ["At charge +1, the film doesn't go back once the defect is undone, but in r²SCAN stays 0.63 eV over where it began.", "In the first form at −1, the film doesn't go back once the defect is undone, but in r²SCAN stays 0.57 eV over where it began.", "HSE06's relaxation of the perfect film moved an atom by 0.5 Å, so its formation energies may include a change of the film's own.", "In the second form at −1, the film doesn't go back once the defect is undone, but in r²SCAN stays 0.55 eV over where it began."], "note_on_the_runs": "A run of rough relaxations has up to four, with the time of all and the steps of the longest.", "run_times": ["rough r²SCAN relaxations of a search, in our DFT code, 63 runs (155 to 156 atoms): 56 to 2,333 s each on 4 vCPUs (AMD EPYC, AMD EPYC 9755, Intel Xeon).", "relaxations with a learned potential, and not DFT, 2 runs (156 atoms): 7 to 11 s each on one shared H100.", "r²SCAN relaxation and single point, in our DFT code, 7 runs (155 to 156 atoms): 213 to 1,045 s each on 8 vCPUs (AMD EPYC, AMD EPYC 9755, Intel Xeon).", "single points in HSE06, DD-PBE0, HISS, with the search for lower states, in our DFT code, 4 runs (155 to 156 atoms): 42 to 70 s each on one H100.", "HSE06 relaxation and single point, in our DFT code, 4 runs (155 to 156 atoms): 23 to 25 s each on one H100.", "r²SCAN force constants by finite differences, in our DFT code, 3 runs (156 atoms): 169 to 583 s each on 8 vCPUs (AMD EPYC, AMD EPYC 9755).", "the molecule H₂ in each method, in our DFT code (2 atoms): 42 s on one H200.", "single points in r²SCAN, HSE06, DD-PBE0, HISS, with the search for lower states, in our DFT code (155 atoms): 145 s on one H100.", "single points in HSE06, with the search for lower states, in our DFT code (155 atoms): 40 s on one H100."]}